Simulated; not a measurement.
{"formula": "Ag2CmO4", "space_group": "C2/c", "property": "band gap", "method": {"name": "HSE06, without phonons or spin–orbit coupling, but for the values that name the coupling", "program": "dft", "known_error": "We have no test on such magnets, and in our tests on four magnetic dioxides of actinides HSE06 missed the measured gap by 0.3 eV on average."}, "notes": ["The least direct gap is taken within one spin.", "That is with the moments along c, and is only an estimate, since a magnet's band edges may be other states in the two methods.", "Coordinates of k are in the reciprocal axes of the conventional cell.", "The remaining notes are on the crystal's structure and ground state.", "Nearly all the compounds of Cm from which the hull is built are copies of like elements' compounds, so a missing competing phase is likelier than usual.", "A non-collinear magnetic order, of which none was calculated, may be lower.", "r²SCAN can choose the wrong magnetic order, or give one to a crystal that really has none."], "values": {"band_gap_eV": 1.2, "gap_type": "between opposite spins", "valence_top_at": "zone-boundary point k = (0, 1, 0)", "conduction_bottom_at": "Γ", "least_direct_gap_eV": 1.44, "least_direct_gap_at": "zone-boundary point k = (0, 1, 0)", "band_gap_with_spin_orbit_eV": 1.22}, "structure": {"cell": {"a": 8.312, "b": 10.204, "c": 5.966, "beta": 133.21}, "sites": [["Ag", "4a", 0, 0, 0], ["Ag", "4c", 0.25, 0.25, 0], ["Cm", "4e", 0, 0.3754, 0.25], ["O", "8f", 0.1653, 0.1831, 0.2235], ["O", "8f", 0.1913, 0.4277, 0.0831]], "relaxed_in": "r²SCAN", "starting_structure": "a guess, made by putting other elements into another crystal's structure, with its cell estimated from like compounds, by learned potentials and a fit to DFT's volumes"}, "ground_state": {"method": "r²SCAN", "program": "dft", "energy_above_hull_meV_per_atom": 0, "band_gap_eV": 0.11, "band_gap_with_spin_orbit_eV": 0.13, "magnetic_order": "ferrimagnetic"}, "notes_on_the_results": {"notes": ["The valence top is in the minority spin, and the conduction bottom in the other.", "The gap with spin–orbit coupling is HSE06's, plus the 0.02 eV that the coupling adds to the gap in r²SCAN on this structure.", "The coupling changes the ground state's gap by at most a third, and on average narrows its direct gaps by under a third of the least one, so the bands are taken not to be inverted by it."]}, "run_times": {"this_property": ["HSE06 single point with band energies (14 atoms, 45 k-points, bands at 10 k-points, spin-polarised): 4.1 min on 16 vCPUs (Intel Xeon)."]}}